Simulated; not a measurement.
{"material": "amorphous SiO₂/largely crystalline HfO₂ with an oxide layer of 75% Mo and 25% Ti", "family": "dipole layers between amorphous silica and largely crystalline hafnia", "design": {"dopant": "Mo", "codopant": "Ti", "share": 25}, "added_cations_1e14_per_cm2": {"Mo": 5.44, "Ti": 1.81}, "method": "Learned potentials made this structure. NEP89 quenched the two films, and PET-MAD relaxed them, and then, with every mass set to 25 u, melted the middle of the stack at 5000 K, held it at 3200 K for 4.5 ps, cooled it to 1400 K in 9 ps and then to 100 K, and relaxed it. r²SCAN at 500 eV (PAW, Γ point, dipole correction) then relaxed it for up to 12 steps, towards 0.12 eV/Å. Atoms tagged 0 stayed where the potentials put them, and those tagged 2 moved as one body. The undoped stacks' and crystalline oxides' values were calculated beforehand in the DFT code, with the same PAW files. A threshold shift is the vacuum step of a blank, which is the same stack with a layer of HfO₂, less this stack's.", "check_against_measurements": "This method missed its check: for six elements, differences between mean shifts were 0.32 V off, where 0.25 was allowed and predicting no change gives 0.44. That supports a large change's direction, and not its size. The other quantities are unchecked. No measured shift was compared for Mo. Measured with Ti alone, in other stacks: about +0.25 V for 1 nm of its oxide (Maeng et al., Applied Physics Letters 96, 082905, 2010).", "limits": "There is no silicon channel, gate metal or fixed charge, and the layer was put at the interface by hand. The potentials have no explicit long-range electrostatics. PET-MAD's energies favour large dipoles more than r²SCAN's do, so it probably exaggerates differences between layers. The slab's free faces can set its gap. The melt's height is fixed by an assumed volume for each oxide, which the added thickness mostly repeats.", "note": "This is one small glass. Its step scatters from glass to glass by 0.6 to 1.2 V, depending on the layer, so only the mean of many is a prediction. A state's shares are as the DFT code divides it among the atoms, and another division would give other shares.", "zero_of_the_shifts": "The blank only adds HfO₂ to HfO₂, which should shift nothing, yet its vacuum step lies 0.26 ± 0.05 V from that of the stack with no layer, for an unknown cause. So the zero of these shifts is unsure by about that much, and those from the blank were mostly more negative than the measured ones.", "threshold_shift_of_all_cells_V": {"mean": -0.298, "standard_error": 0.073, "cells": 119, "mean_from_the_stack_with_no_layer": -0.015}, "r2SCAN": {"vacuum_step_hafnia_less_silica_eV": -1.246, "slab_gap_eV": 2.363, "highest_filled_state_shares": {"Si": 0.0, "O": 0.94, "Hf": 0.06, "Mo": 0.0, "Ti": 0.0}, "lowest_empty_state_shares": {"Si": 0.0, "O": 0.39, "Hf": 0.02, "Mo": 0.57, "Ti": 0.02}, "threshold_shift_V": 0.086, "largest_force_left_eV_per_angstrom": 0.251, "dopants": {"Mo": {"effective_coordination_number": 3.81, "oxygen_bond_angstrom": 1.782, "share_of_its_oxygens_on_Si": 0.08, "share_of_its_oxygens_on_Hf": 0.5}, "Ti": {"effective_coordination_number": 4.93, "oxygen_bond_angstrom": 1.918, "share_of_its_oxygens_on_Si": 0.0, "share_of_its_oxygens_on_Hf": 0.8}}, "Si_O_Si_bridges": 47, "oxygens_on_one_Si": 2, "O_O_bonds": 0}, "structure_from_the_learned_potentials": {"cell_angstrom": [10.5, 10.5, 31.0], "elements": "Si Si O O Si O Si O Si Si O O O O O O Si O O Si O O Si O O O O O Si O O O O Si O O Si Si O O Si O Si Si O O Si Si O O O O O O Si O O O O O O O Si O O Si O Si Si O O Si O O O O O O Hf O Hf O O O Hf O O O O O O O Hf O O Hf O O O Hf O Hf Hf Hf Hf O Hf O Hf Hf O Hf O O O O O Hf O O Hf Hf O O Hf Hf O O O O O O O O O Hf Hf O O O Hf O Hf Hf Mo O O O O O O O O O Mo O O O O Mo O Mo O O O O O Mo Mo Ti O O O Ti", "tags": "010100001110000111011110010011111110011000011100010101100011100111101110222111122111211111221222111121221221211221212112212121111211122211211112111111111111111111111111111111", "positions_angstrom": [[4.026, 0.804, 6.291], [8.308, 4.523, 13.208], [7.85, 9.579, 5.444], [7.694, 6.859, 10.156], [6.425, 9.243, 6.202], [7.815, 1.216, 8.658], [9.622, 6.257, 6.12], [5.628, 2.714, 8.938], [4.77, 7.998, 10.865], [2.643, 2.627, 10.698], [1.415, 5.541, 11.79], [0.784, 2.546, 5.6], [5.471, 4.987, 5.651], [0.204, 5.222, 5.419], [9.85, 6.064, 7.738], [5.318, 7.646, 9.379], [6.9, 2.072, 9.665], [1.894, 9.915, 9.663], [6.724, 6.075, 7.712], [6.417, 6.455, 9.234], [10.347, 4.533, 9.943], [3.572, 3.895, 10.331], [0.409, 4.313, 11.47], [9.876, 7.841, 5.773], [8.093, 5.905, 5.61], [4.567, 9.593, 11.02], [2.8, 4.302, 5.539], [1.184, 4.244, 7.612], [7.485, 7.226, 11.748], [6.278, 1.401, 11.055], [1.634, 6.256, 9.228], [2.141, 2.034, 9.296], [7.048, 3.277, 17.796], [4.74, 4.051, 9.225], [5.741, 5.128, 9.872], [3.598, 0.368, 7.824], [8.024, 10.09, 8.568], [1.895, 6.696, 10.776], [5.908, 7.571, 11.942], [4.524, 2.376, 6.134], [1.084, 0.961, 5.903], [5.212, 10.276, 5.818], [9.383, 9.387, 6.014], [8.793, 9.89, 11.563], [9.76, 4.175, 12.583], [3.559, 1.54, 11.418], [1.238, 4.073, 6.0], [2.177, 0.593, 8.613], [4.113, 4.438, 7.791], [4.402, 0.275, 13.471], [6.049, 7.687, 5.804], [3.403, 7.167, 11.089], [2.629, 0.649, 5.422], [8.134, 9.653, 10.096], [7.534, 2.065, 11.894], [6.734, 9.429, 7.804], [9.28, 9.691, 7.619], [1.032, 0.646, 7.49], [8.027, 2.901, 10.538], [1.341, 2.989, 11.566], [0.904, 7.933, 11.071], [10.432, 10.447, 5.321], [4.257, 4.004, 6.234], [8.362, 0.752, 12.346], [7.798, 5.898, 12.578], [1.236, 9.493, 11.086], [10.351, 10.22, 11.366], [0.467, 5.274, 8.632], [3.745, 0.068, 11.999], [8.412, 8.473, 12.265], [2.297, 9.878, 12.237], [6.55, 6.152, 6.117], [5.403, 9.768, 24.867], [7.869, 8.349, 23.524], [2.854, 9.892, 24.98], [7.664, 2.348, 15.587], [1.592, 8.29, 19.259], [0.09, 1.111, 22.944], [10.212, 4.637, 20.876], [10.377, 9.919, 25.023], [9.705, 1.345, 24.67], [6.46, 10.17, 21.373], [0.114, 8.179, 22.923], [0.95, 4.428, 19.213], [9.472, 4.682, 24.537], [3.934, 10.069, 20.966], [2.603, 3.28, 17.769], [8.312, 4.778, 14.8], [8.587, 4.638, 19.606], [3.411, 4.612, 19.769], [2.965, 6.549, 24.908], [7.893, 4.497, 23.353], [8.318, 9.859, 18.921], [0.469, 3.008, 24.817], [8.338, 6.375, 24.998], [6.625, 9.953, 23.297], [6.515, 0.994, 19.335], [0.986, 8.659, 15.958], [5.264, 5.002, 22.871], [2.322, 6.268, 19.234], [5.433, 1.293, 23.061], [5.262, 8.494, 20.677], [4.108, 8.231, 24.418], [1.798, 3.004, 23.291], [0.731, 0.243, 16.352], [2.621, 8.258, 23.004], [1.51, 9.955, 23.374], [1.412, 1.312, 19.475], [4.16, 1.045, 24.671], [10.39, 1.154, 20.804], [1.25, 9.939, 21.248], [9.53, 8.024, 24.575], [0.278, 6.435, 24.879], [9.251, 6.554, 21.112], [2.699, 4.796, 23.063], [6.156, 3.222, 20.758], [5.686, 1.735, 25.679], [5.054, 5.028, 20.833], [9.092, 1.283, 19.152], [8.556, 2.955, 25.379], [6.834, 6.323, 23.48], [7.776, 2.771, 19.626], [7.944, 0.865, 23.949], [3.644, 2.699, 21.31], [4.228, 4.932, 24.572], [2.591, 10.129, 19.36], [9.177, 7.369, 16.096], [4.583, 9.416, 18.66], [6.914, 8.406, 19.428], [3.384, 3.009, 24.741], [1.163, 3.005, 21.286], [0.136, 4.779, 22.918], [5.907, 5.66, 19.044], [5.457, 6.761, 24.855], [2.638, 1.14, 23.15], [1.592, 6.459, 23.31], [5.112, 1.312, 20.963], [5.315, 8.267, 22.754], [5.916, 4.288, 25.359], [6.574, 6.503, 21.313], [0.074, 8.168, 20.739], [9.497, 4.175, 17.098], [7.814, 6.535, 19.613], [6.746, 2.802, 24.439], [3.68, 0.014, 15.146], [5.815, 7.638, 16.6], [0.42, 2.191, 16.718], [4.015, 1.432, 19.115], [1.469, 4.522, 15.64], [1.268, 6.366, 21.089], [7.622, 5.908, 17.427], [2.432, 10.459, 17.352], [2.037, 0.641, 14.809], [9.449, 0.162, 15.186], [7.761, 0.591, 15.549], [3.975, 6.958, 20.42], [7.36, 3.204, 13.008], [9.976, 9.749, 17.676], [3.626, 6.293, 17.606], [10.437, 7.813, 17.099], [4.797, 0.928, 16.271], [7.852, 4.338, 16.555], [5.754, 4.87, 16.035], [3.692, 8.857, 15.348], [9.368, 7.823, 18.935], [6.773, 10.432, 14.359], [7.158, 10.384, 17.191], [1.058, 3.836, 17.115], [5.382, 6.137, 17.221], [2.538, 2.921, 19.856], [9.291, 9.812, 20.729], [9.162, 2.796, 21.191], [0.863, 6.306, 17.608], [5.258, 0.442, 18.031]]}, "structure_after_r2SCAN": {"cell_angstrom": [10.5, 10.5, 31.0], "elements": "Si Si O O Si O Si O Si Si O O O O O O Si O O Si O O Si O O O O O Si O O O O Si O O Si Si O O Si O Si Si O O Si Si O O O O O O Si O O O O O O O Si O O Si O Si Si O O Si O O O O O O Hf O Hf O O O Hf O O O O O O O Hf O O Hf O O O Hf O Hf Hf Hf Hf O Hf O Hf Hf O Hf O O O O O Hf O O Hf Hf O O Hf Hf O O O O O O O O O Hf Hf O O O Hf O Hf Hf Mo O O O O O O O O O Mo O O O O Mo O Mo O O O O O Mo Mo Ti O O O Ti", "tags": "010100001110000111011110010011111110011000011100010101100011100111101110222111122111211111221222111121221221211221212112212121111211122211211112111111111111111111111111111111", "positions_angstrom": [[4.026, 0.804, 6.291], [8.318, 4.422, 13.347], [7.85, 9.579, 5.444], [7.698, 6.706, 10.264], [6.425, 9.243, 6.202], [7.815, 1.216, 8.658], [9.622, 6.257, 6.12], [5.628, 2.714, 8.938], [4.783, 7.966, 10.865], [2.642, 2.611, 10.733], [1.388, 5.538, 11.792], [0.784, 2.546, 5.6], [5.471, 4.987, 5.651], [0.204, 5.222, 5.419], [9.85, 6.064, 7.738], [5.391, 7.632, 9.401], [6.893, 2.058, 9.683], [1.86, 9.953, 9.702], [6.724, 6.075, 7.712], [6.446, 6.407, 9.258], [10.34, 4.522, 9.937], [3.563, 3.879, 10.346], [0.384, 4.306, 11.471], [9.876, 7.841, 5.773], [8.093, 5.905, 5.61], [4.512, 9.554, 10.968], [2.8, 4.302, 5.539], [1.184, 4.244, 7.612], [7.46, 7.108, 11.849], [6.252, 1.367, 11.054], [1.621, 6.259, 9.238], [2.17, 2.02, 9.319], [7.608, 2.742, 18.04], [4.72, 4.033, 9.229], [5.72, 5.105, 9.876], [3.598, 0.368, 7.824], [8.024, 10.09, 8.568], [1.903, 6.686, 10.786], [5.894, 7.543, 11.976], [4.524, 2.376, 6.134], [1.084, 0.961, 5.903], [5.212, 10.276, 5.818], [9.383, 9.387, 6.014], [8.772, 9.801, 11.587], [9.73, 4.184, 12.582], [3.551, 1.545, 11.503], [1.238, 4.073, 6.0], [2.177, 0.593, 8.613], [4.113, 4.438, 7.791], [4.691, 0.163, 13.363], [6.049, 7.687, 5.804], [3.433, 7.1, 11.063], [2.629, 0.649, 5.422], [8.157, 9.62, 10.092], [7.508, 1.983, 11.936], [6.734, 9.429, 7.804], [9.28, 9.691, 7.619], [1.032, 0.646, 7.49], [8.03, 2.834, 10.599], [1.323, 2.986, 11.574], [0.963, 7.948, 11.11], [10.432, 10.447, 5.321], [4.257, 4.004, 6.234], [8.265, 0.627, 12.407], [7.72, 5.829, 12.808], [1.253, 9.515, 11.145], [10.333, 10.175, 11.458], [0.467, 5.274, 8.632], [3.795, 0.051, 12.015], [8.411, 8.373, 12.281], [2.323, 9.908, 12.299], [6.55, 6.152, 6.117], [5.771, 9.22, 25.279], [8.237, 7.8, 23.936], [3.221, 9.343, 25.392], [8.106, 1.922, 15.761], [2.001, 7.731, 19.718], [0.441, 0.576, 23.347], [10.606, 4.098, 21.255], [10.744, 9.371, 25.435], [10.073, 0.797, 25.082], [6.876, 9.65, 21.767], [0.472, 7.617, 23.329], [1.335, 3.875, 19.584], [9.84, 4.134, 24.949], [4.353, 9.527, 21.399], [3.029, 2.715, 18.229], [8.489, 4.47, 14.963], [9.026, 4.107, 19.922], [3.785, 4.076, 20.271], [3.332, 6.001, 25.32], [8.261, 3.949, 23.765], [8.755, 9.316, 19.206], [0.836, 2.46, 25.228], [8.706, 5.826, 25.41], [6.992, 9.405, 23.709], [6.868, 0.463, 19.666], [1.461, 8.073, 16.284], [5.646, 4.452, 23.27], [2.746, 5.727, 19.645], [5.801, 0.744, 23.473], [5.695, 7.969, 21.059], [4.476, 7.683, 24.83], [2.166, 2.456, 23.703], [1.251, -0.374, 16.642], [2.989, 7.71, 23.416], [1.877, 9.406, 23.786], [1.784, 0.785, 19.96], [4.528, 0.497, 25.083], [10.726, 0.616, 21.208], [1.616, 9.389, 21.68], [9.898, 7.476, 24.987], [0.646, 5.886, 25.291], [9.632, 6.018, 21.48], [3.066, 4.248, 23.475], [6.537, 2.69, 21.074], [6.054, 1.187, 26.091], [5.477, 4.506, 21.232], [9.469, 0.736, 19.519], [8.923, 2.406, 25.791], [7.202, 5.775, 23.892], [8.161, 2.254, 19.924], [8.312, 0.316, 24.361], [4.013, 2.102, 21.743], [4.595, 4.384, 24.984], [2.944, 9.586, 19.856], [9.691, 6.71, 16.407], [4.972, 8.887, 19.074], [7.35, 7.881, 19.783], [3.752, 2.461, 25.153], [1.534, 2.499, 21.713], [0.489, 4.248, 23.323], [6.335, 5.097, 19.417], [5.824, 6.213, 25.266], [3.006, 0.592, 23.561], [1.959, 5.91, 23.722], [5.516, 0.772, 21.357], [5.692, 7.732, 23.154], [6.284, 3.739, 25.77], [6.983, 5.976, 21.698], [0.459, 7.607, 21.137], [9.97, 3.742, 17.179], [8.229, 5.995, 19.966], [7.113, 2.254, 24.851], [4.462, -0.41, 15.121], [6.179, 7.088, 16.995], [0.874, 1.596, 17.044], [4.369, 0.885, 19.532], [2.034, 3.904, 16.046], [1.65, 5.804, 21.495], [8.023, 5.372, 17.739], [2.652, 9.891, 17.916], [2.726, -0.013, 15.222], [9.766, -0.353, 15.472], [8.114, 0.157, 15.816], [4.41, 6.431, 20.797], [7.378, 3.097, 13.089], [10.363, 9.169, 17.92], [4.047, 5.687, 18.033], [10.886, 7.245, 17.439], [5.178, 0.374, 16.616], [8.283, 3.869, 16.758], [6.136, 4.317, 16.393], [4.511, 8.431, 15.216], [9.805, 7.258, 19.265], [6.92, 10.011, 14.748], [7.636, 9.994, 17.482], [1.51, 3.229, 17.483], [5.794, 5.566, 17.6], [2.915, 2.381, 20.294], [9.699, 9.254, 21.036], [9.519, 2.266, 21.535], [1.345, 5.791, 17.989], [5.566, -0.07, 18.412]]}, "run_times": ["melt and quench of 2 cells with the learned potential PET-MAD, 64 runs (174 atoms): 2,381 to 6,620 s each on 4 vCPUs (AMD EPYC, Intel Xeon).", "r²SCAN relaxation, 127 runs (174 atoms): 99 to 1,526 s each on 16 vCPUs (AMD EPYC, Intel Xeon).", "HSE06 single point, 4 runs (174 atoms): 614 to 946 s each on 16 vCPUs (AMD EPYC, Intel Xeon)."]}